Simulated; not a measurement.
{"property": "core-level binding energies and their shifts (XPS)", "surface": "hydroxylated α-Al₂O₃(0001), with 15.3 bridging OH per nm²", "species": "MgCp2 (bis(cyclopentadienyl)magnesium), adsorbed whole. Its Mg is bonded to 3 O of the surface. Within the adsorbate 7 Mg–C bonds opened.", "structure_from": "r²SCAN+rVV10 in our DFT code relaxed it, after a search with a learned potential. It's the lowest structure found in which the adsorbate stays whole, and its reactions, which may lead lower, weren't searched for. In that functional it lies at -1.16 eV from the clean slab and the free adsorbate.", "series": ["Core levels after adsorption of compounds of Mg on hydroxylated α-Al₂O₃(0001), with 15.3 bridging OH per nm², changing the ligands", "Core levels after adsorption of the compounds MCp2 on hydroxylated α-Al₂O₃(0001), with 15.3 bridging OH per nm², changing the central atom M", "Core levels after adsorption of MgCp2 on hydroxylated crystalline oxides, changing the oxide", "Core levels after adsorption of MgCp2 on the metals, nitrides and oxides that meet in selective deposition, changing the surface", "Core levels after adsorption of MgCp2 on α-Al₂O₃(0001), changing how the surface is ended"], "slab": "The slab was cut from the bulk crystal, with 4 Al–O₃–Al layers, of which the lowest is held. Each outer Al was replaced by three H. Its back is bare and relaxed. Here its cell has 49 Al, 84 O, 31 H, Mg and 10 C in all, on 1.37 nm², which makes 0.73 of the added species per nm².", "definition": "A binding energy is the energy that takes one electron out of that atom's core shell, with the other electrons relaxed and the nuclei held, as in the main line of an X-ray photoelectron spectrum (XPS). It counts from the clean face's vacuum level, with the substrate's own lines held where they are on the clean face, as spectra are aligned in practice. A measured spectrum counts from the sample's Fermi level, and so lies several eV lower, so it's the distances between the lines here, the substrate's included, that compare with one. A shift is this line less the other, so that a positive one is a higher binding energy. Its initial-state part is the change in the depth of the shell's Kohn–Sham level without a hole, and its final-state part is the rest, which is negative where the hole is better screened. Satellites, multiplets and vibrations are left out.", "method": "Plane-wave PAW DFT in VASP 6.6.1, in r²SCAN, HSE06 and PBEsol, all on that one structure, with a cutoff of 450 eV, real-space projectors, Gaussian smearing of 0.05 eV, the Γ point, and the Coulomb kernel cut off across the vacuum. The PAW files are Al_GW, O, H, Mg_GW and C. Each energy is the difference of two self-consistent total energies, with and without the hole (ΔSCF). The hole is spherical and has no spin, and the rest of the core is frozen. The runs have no spin. The electron leaves the slab. Our own classical correction turns the thin slab, with a hole in every cell, into a thick solid with one hole. It treats the hole as a charge in a layered dielectric (after Komsa and Pasquarello, Phys. Rev. Lett. 110, 095505, 2013), whose permittivity is the slab's own answer to a field in r²SCAN. With a hole the bands' fillings are held, with few or no empty bands, so VASP's warnings of too few bands and of their order are expected. The energy is minimised until a step gains under 3 meV, or for at most 16 steps (twice, if those still gain over 30), in PBEsol from the ground state's orbitals, and then in each other functional from the last one's. That aims at the state which grows out of the ground state, though where the hole pulls an empty level down, electrons can drift into it. Charges are Bader's, from critic2, and count the hole's own. They're only a rough guide to a shift, since a hole makes its atom's basin swell, and the border between two atoms of one element moves easily. So a species' gain of Bader electrons overstates what the hole draws from the slab, most of all where its atom is bonded to the surface. A bond here is a distance within about 0.4 Å of the sum of two covalent radii.", "scale": "The calculation gives only differences, so each functional is made to match one measured line of each element, which no shift depends on: Mg 2p3/2 at 49.5 eV from the Fermi level in magnesium (as given by the X-Ray Data Booklet), with HSE06 made to match r²SCAN on MgCp2 gas instead; C 1s at 290.84 eV in CH4 gas (as given by Wang and Chong, 2025); O 1s at 539.9 eV in H2O gas (as given by Ozaki et al., 2016); Al 2p3/2 at 72.7 eV from the Fermi level in aluminium (as given by Preobrajenski et al., 2021), with HSE06 made to match r²SCAN on AlCl3 gas instead. ", "known_errors": "Our lab check was on OH, water and small molecules on oxides, half of them on TiO₂. r²SCAN missed 14 measured shifts between two lines of one element in one sample by 0.30 eV on average, or 11% of their mean size (HSE06 by 0.31 eV and PBEsol by 0.29 eV), and by 1.1 at most, and had the right sign in 14 of the 14 of 0.2 eV or more. It missed 4 distances between lines of unlike elements by 0.34 eV on average, or 0.16% (HSE06 by 0.26 eV and PBEsol by 0.53 eV), and by 0.5 at most. That met our own marks. It had no case like this one, with such a species on this sort of substrate, so these values' errors may be larger. The scale of Mg and Al is set in a metallic crystal, and carries over to other materials less well. On such scales r²SCAN's binding energies of gases were off from measurements by -0.1 to +0.1 eV for Sn, -1.2 to -0.3 eV for Ti, -1.1 to -0.3 eV for Cr, +0.3 to +0.4 eV for Fe and +0.2 to +0.9 eV for Co (at most 0.3%), and no other element was tested. A distance between such a line and another element's has that error too, and shifts between like compounds should be surer. On the molecules by which we chose the PAW files, r²SCAN's shifts differed on average from those of all-electron PySCF, whose whole core relaxes, by 0.29 eV for Mg (12%; 4 molecules; 0.07 eV in the final-state part alone), 0.05 eV for C (1%; 10 molecules; 0.03 eV in the final-state part alone), 0.03 eV for O (2%; 8 molecules; 0.05 eV in the final-state part alone) and 0.15 eV for Al (6%; 6 molecules; 0.09 eV in the final-state part alone). In tests on a few insulators and semiconductors, a line moved by 0.03 eV on average and 0.16 at most with the holes twice as far apart, at the same coverage (21 holes, in PBEsol); by 0.03 eV on average and 0.10 at most with a thicker slab (9 holes, in PBEsol); by 0.01 eV on average and 0.08 at most with a finer k-mesh (15 holes, in PBEsol); by 0.03 eV on average and 0.13 at most with a cutoff of 600 eV and exact projectors (9 holes, in r²SCAN). Between our thin slabs of one compound, the distance of the substrate's own lines from each other varies by up to about 0.4 eV (0.7 in SrTiO₃). No shift of a surface species from a free molecule was checked against measurements, and such a one also has the error of the face's vacuum level. The lines are for this coverage, and include the field of the species in the other cells. In three PBEsol tests outside metals, a quarter of the coverage moved a line by 0.14 to 0.37 eV, or 14 to 27% of the species' change to the vacuum level. A line also depends on its structure: bonds 0.02 Å shorter moved one molecule's Hf 4f by 0.22 eV.", "doubts_on_the_structure": ["It counts as whole, but has 7 Mg–C bonds stretched by over 18%, and so has gone part of the way to a reaction."], "substrate": {"about": "Its own lines are of a hole on one atom near the clean slab's middle, which is only 4 Å under its outermost atoms, moved by their initial-state shifts to the mean of that element's atoms there.", "binding_energy_eV": {"Al 2p3/2": {"r²SCAN": 77.52, "HSE06": 77.42, "PBEsol": 77.28}, "O 1s": {"r²SCAN": 534.24, "HSE06": 534.16, "PBEsol": 534.34}}, "standard_deviation_of_those_atoms'_levels_in_r²SCAN_eV": {"Al": 0.13, "O": 0.04}, "electronic_permittivity_in_the_slab's_middle_in_r²SCAN": 3.1, "change_of_the_vacuum_level_from_the_clean_face's_in_r²SCAN_eV": 2.07}, "lines": [{"line": "Mg 2p3/2", "atom": "Mg1", "which_is": "Mg in MgCp2, bonded to 3 C, and to 3 O of the surface", "atoms_like_it_with_itself": 1, "bond_lengths_ang": {"C": [2.34, 2.35, 2.36], "surface O": [2.08, 2.11, 2.23]}, "height_over_the_clean_face's_outermost_heavy_atom_ang": 1.6, "binding_energy_eV": {"r²SCAN": 53.83, "HSE06": 53.9, "PBEsol": 53.64}, "shifts": [{"from": "free MgCp2's Mg bonded to 10 C", "eV": {"r²SCAN": -2.84, "HSE06": -2.77, "PBEsol": -2.86}, "initial-state_part_in_r²SCAN_eV": -1.82, "final-state_part_in_r²SCAN_eV": -1.02}], "in_r²SCAN": {"bader_charge_without_and_with_the_hole_e": [1.66, 2.07], "species'_gain_of_bader_electrons_with_the_hole": 0.16, "correction_for_the_hole's_images_already_included_eV": 2.53}}, {"line": "C 1s", "atom": "C2", "which_is": "C in MgCp2, bonded to H, 2 C and Mg", "atoms_like_it_with_itself": 3, "bond_lengths_ang": {"H": [1.08], "C": [1.41, 1.44], "Mg": [2.36]}, "height_over_the_clean_face's_outermost_heavy_atom_ang": 2.9, "binding_energy_eV": {"r²SCAN": 286.79, "HSE06": 286.8, "PBEsol": 286.94}, "shifts": [{"from": "free MgCp2's C bonded to H, 2 C and Mg", "eV": {"r²SCAN": -3.18, "HSE06": -3.21, "PBEsol": -3.14}, "initial-state_part_in_r²SCAN_eV": -2.24, "final-state_part_in_r²SCAN_eV": -0.94}], "in_r²SCAN": {"bader_charge_without_and_with_the_hole_e": [-0.21, -1.3], "species'_gain_of_bader_electrons_with_the_hole": 0.08, "range_of_the_like_atoms'_initial-state_shifts_from_this_one_eV": [-0.06, 0.02], "correction_for_the_hole's_images_already_included_eV": 2.65}}, {"line": "C 1s", "atom": "C3", "which_is": "C in MgCp2, bonded to H and 2 C", "atoms_like_it_with_itself": 7, "bond_lengths_ang": {"H": [1.08], "C": [1.4, 1.42]}, "height_over_the_clean_face's_outermost_heavy_atom_ang": 2.8, "binding_energy_eV": {"r²SCAN": 286.93, "HSE06": 286.91, "PBEsol": 287.08}, "shifts": [{"from": "free MgCp2's C bonded to H, 2 C and Mg", "eV": {"r²SCAN": -3.04, "HSE06": -3.1, "PBEsol": -3.0}, "initial-state_part_in_r²SCAN_eV": -2.09, "final-state_part_in_r²SCAN_eV": -0.95}], "in_r²SCAN": {"bader_charge_without_and_with_the_hole_e": [-0.14, -1.25], "species'_gain_of_bader_electrons_with_the_hole": 0.11, "range_of_the_like_atoms'_initial-state_shifts_from_this_one_eV": [-0.59, 0.07], "correction_for_the_hole's_images_already_included_eV": 2.58}}, {"line": "O 1s", "atom": "O4", "which_is": "surface O bonded to H and 2 Al, and to Mg of the species", "atoms_like_it_with_itself": 3, "bond_lengths_ang": {"H": [0.98], "Al": [1.86, 1.97], "species Mg": [2.08]}, "hydrogen_bonds": ["donated to O, 2.06 Å from the H", "donated to O, 2.06 Å from the H"], "height_over_the_clean_face's_outermost_heavy_atom_ang": 0.0, "binding_energy_eV": {"r²SCAN": 535.83, "HSE06": 535.75, "PBEsol": 535.8}, "shifts": [{"from": "the substrate's own line", "eV": {"r²SCAN": 1.59, "HSE06": 1.59, "PBEsol": 1.45}, "initial-state_part_in_r²SCAN_eV": 0.98, "final-state_part_in_r²SCAN_eV": 0.61}], "in_r²SCAN": {"bader_charge_without_and_with_the_hole_e": [-1.55, -0.95], "correction_for_the_hole's_images_already_included_eV": 2.32}}], "agreement_of_the_functionals": {"shifts_whose_sign_they_agree_on": 4, "shifts_whose_sign_they_disagree_on": 0, "their_mean_span": "0.10 eV, or 4% of the shifts' mean size"}, "clean_face's_top_atoms'_binding_energies_in_r²SCAN_eV": ["O bonded to H and 2 Al, 0.0 Å deep: 535.89", "O bonded to 4 Al, 2.2 Å deep: 534.48"], "structure": {"about": "In Å, with z along the outward normal. The atoms with lines are numbered, and the rest of the species and the slab's nearest atoms follow.", "cell_ang": [[12.576, 0.0, 0.0], [-6.288, 10.891, 0.0], [0.0, 0.0, 23.0]], "atoms": ["Mg1 0.00 0.00 0.00", "C2 0.52 1.88 1.33", "C3 -1.34 -3.66 1.28", "O4 -1.11 -0.78 -1.57", "C -0.90 1.65 1.40", "C 1.08 1.44 2.55", "C 0.04 0.95 3.36", "C -1.17 1.08 2.66", "H -1.65 2.03 0.71", "H 1.00 2.51 0.59", "H 2.12 1.48 2.81", "H 0.16 0.50 4.33", "H -2.14 0.77 3.02", "C 0.84 -2.98 1.36", "C 0.01 -1.82 1.48", "C -1.34 -2.27 1.45", "C 0.01 -4.10 1.23", "H 1.92 -3.00 1.46", "H 0.34 -0.92 2.02", "H -2.21 -1.65 1.63", "H -2.22 -4.30 1.30", "H 0.35 -5.13 1.21", "H -0.99 -1.75 -1.58", "Al -2.68 -0.33 -2.45", "Al 0.02 0.15 -2.90", "H -0.15 -5.11 -0.70", "H 0.74 -3.17 -0.68", "H 2.64 2.37 -0.71", "O 1.40 -0.37 -1.53", "H -2.09 -3.38 -0.68", "O -0.17 1.56 -1.58", "H -0.97 2.10 -1.49", "H -2.62 1.96 -1.44", "H -1.91 4.10 -0.69", "O -1.57 0.61 -3.72", "H 2.18 0.22 -1.53", "O 2.47 2.28 -1.65", "O -2.39 -1.79 -3.72", "H -3.65 -1.69 -0.69", "O 0.43 -1.44 -3.73", "O 0.47 4.19 -1.55", "H 3.50 -2.23 -0.69", "O -3.82 -1.44 -1.60", "O -3.15 1.16 -1.55", "O 0.65 -3.00 -1.64", "O -2.15 -3.45 -1.65"]}, "run_times": ["the ground state of a slab in VASP, in PBEsol and then r²SCAN and then HSE06, with its answer to a field (175 atoms): 2,046 s on 16 vCPUs (AMD EPYC).", "a core hole of a slab in VASP, in PBEsol and then r²SCAN and then HSE06, 4 runs (175 atoms): 957 to 1,267 s each on 16 vCPUs (AMD EPYC, Intel Xeon)."]}